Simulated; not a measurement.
{"formula": "SrSn(AsO4)2", "space_group": "P-3", "property": "elastic stiffness", "method": {"name": "r²SCAN, from the stresses under strains of about 1% with the atoms relaxed, at 0 K", "program": "dft", "known_error": "In our tests of r²SCAN on semiconductors and insulators without moments, the bulk modulus was typically 6% from the measured one (167 crystals), and the shear modulus 4%, mostly too high (57)."}, "notes": ["The constants are the independent ones, in Voigt's notation, with x along a and y in the plane of a and b.", "The first three moduli are a polycrystal's, as Hill's means of Reuss's and Voigt's bounds, and they give the sound speeds and the Debye temperature. The hydrostatic bulk modulus is a single crystal's, in the limit of zero pressure. The minimum conductivity is Cahill's estimate of what vibrations alone would carry in the same solid fully disordered, at high temperature, and isn't the crystal's.", "An elastically stable crystal can still have unstable vibrations.", "The values leave out spin–orbit coupling.", "The remaining notes are on the crystal's structure and ground state.", "The gap in r²SCAN is typically 20 to 30% too narrow, by our tests."], "values": {"bulk_modulus_GPa": 50.0, "shear_modulus_GPa": 29.8, "young_modulus_GPa": 74.5, "poisson_ratio": 0.25, "elastically_stable": true, "elastic_constants_GPa": {"C11": 87.9, "C12": 24.8, "C13": 36.5, "C33": 78.5, "C44": 34.2, "C14": 3.1, "C15": 2.0}, "density_g_per_cm3": 4.85, "hydrostatic_bulk_modulus_GPa": 50.0, "bulk_modulus_bounds_GPa": [50.0, 50.0], "shear_modulus_bounds_GPa": [29.1, 30.4], "universal_anisotropy_index": 0.23, "bulk_over_shear_modulus": 1.68, "young_moduli_along_x_y_z_GPa": [69.6, 69.6, 54.9], "linear_compressibilities_along_x_y_z_per_TPa": [6.79, 6.79, 6.42], "longitudinal_sound_speed_km_per_s": 4.3, "transverse_sound_speed_km_per_s": 2.48, "mean_sound_speed_km_per_s": 2.75, "debye_temperature_K": 341, "minimum_lattice_thermal_conductivity_W_per_m_K": 0.89}, "structure": {"cell": {"a": 5.056, "c": 7.493}, "sites": [["Sr", "1a", 0, 0, 0], ["Sn", "1b", 0, 0, 0.5], ["As", "2d", "1/3", "2/3", 0.2568], ["O", "2d", "1/3", "2/3", 0.0361], ["O", "6g", 0.0376, 0.3284, 0.3271]], "relaxed_in": "r²SCAN", "starting_structure": "a calculated one from the Alexandria database"}, "ground_state": {"method": "r²SCAN", "program": "dft", "energy_above_hull_meV_per_atom": 56, "magnetic_order": "none"}, "run_times": {"this_property": ["r²SCAN relaxation in a fixed cell for the elastic constants, 5 runs (12 atoms, 150 k-points): from 8 s (5 steps) to 35 s (6 steps) on 16 vCPUs, summing to 1.7 min."]}}